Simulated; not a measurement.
{"material": "amorphous Zr₅₆Zn₃₅Al₉ oxide", "family": "optical oxide films and glasses", "design": {"base": "Zr", "second": "Zn", "second_percent": 35, "third": "Al", "third_percent": 9, "fourth": null, "fourth_percent": 0}, "nominal_atomic_percent": {"Al": 3.45, "O": 61.61, "Zn": 13.44, "Zr": 21.5}, "method": "One cell of this glass, which learned potentials quenched from the melt and DFT then relaxed. One cell's values scatter about the glass's. Springs kept the hot anions from pairing. So fast a quench leaves more disorder than a real glass has, and the composition may really crystallise or unmix. VASP then calculated the cells in r²SCAN+rVV10 at one k-point, without spin. A cell counts as relaxed if no force is over 0.15 eV/Å. A learned potential proposes how the ions follow a strain or a field, and directions in which it slides are pinned. That can leave one cell's modulus a fifth too high. The moduli are Voigt's averages, an upper bound. Neighbours are counted within 1.32 times the cation's usual distance to its three nearest anions, and their means are over the cations. The mean bond length averages each kind of bond's median. The formation energy is from the elements' crystals and molecules, whose runs had their own cutoff and k-meshes, with no correction. The electrons' responses are plain r²SCAN's. The spectrum is of independent electrons on a finer mesh, with the empty bands raised by HSE06's shift. Tauc's line is fitted where α is 30,000 to 200,000 per cm, and no gap is given where it ends well below the cells' lowest transitions. The index is at 633 nm, from ε∞ in a finite field, with that spectrum's dispersion.", "check_against_measurements": {"summary": "Against measurements on dense films and bulk glasses of oxides and oxynitrides, this method's mean error, and its root-mean-square error in a change, were: density 1% low and 5% (45 cases); Young's modulus 18% low and 21% (29 cases); index 1% high and 3% (34 cases); dielectric constant κ 3% low and 37% (76 cases); Tauc gap 13% low and 23% (31 cases, and 1 with no value). Over amorphous materials of all sorts, they were 1% high and 2% for 50 bond lengths, and 1% high and 13% for 53 coordination numbers. No formation energy or thermal conductivity was compared.", "properties": {"density": {"bar": "met", "least_change_taken_as_resolved": "12%"}, "Young's modulus": {"bar": "missed, with an error in a change of 21% (23% among films), against a bar of 11% and 64% for predicting no change", "least_change_taken_as_resolved": "26%"}, "refractive index": {"bar": "missed, with an error in a change of 4.1% among films, against a bar of 3.5% and 19% for predicting no change", "least_change_taken_as_resolved": "7%"}, "dielectric constant κ": {"bar": "missed, with an error in a change of 37% (45% among films), against a bar of 15% and 90% for predicting no change", "least_change_taken_as_resolved": "57%"}, "Tauc gap": {"bar": "missed, with an error in a change of 23%, against a bar of 9% and 39% for predicting no change", "least_change_taken_as_resolved": "26%"}, "mean bond length": {"bar": "missed, with an error in a change of 2.7% among films, against a bar of 2% and 22% for predicting no change", "least_change_taken_as_resolved": "4%"}, "mean coordination number": {"bar": "missed, with an error in a change of 13% (15% among films), against a bar of 10% and 69% for predicting no change", "least_change_taken_as_resolved": "17%"}}}, "known_limit": "In the comparison with measurements, five of nine films with much La or Zr had a calculated κ of 1.6 to 1.8 times the measured one, though two of LaLuO₃ had a third too little. So a rise in κ that comes from adding either may not be real.", "atoms_in_the_cell": {"Al": 4, "O": 61, "Zn": 13, "Zr": 21}, "density_g_per_cm3": 5.026, "youngs_modulus_gpa": 91.118, "mean_coordination": 5.211, "mean_bond_length_angstrom": 2.049, "formation_energy_ev_per_atom": -3.019, "static_dielectric_constant": 18.004, "refractive_index": 2.041, "tauc_gap_ev": 4.991, "bulk_modulus_gpa": 69.578, "shear_modulus_gpa": 35.545, "electronic_dielectric_constant": 4.034, "hse06_gap_between_levels_at_gamma_ev": 4.871, "failures": [], "structure_from_the_learned_potential": {"cubic_cell_side_angstrom": 10.84, "positions_angstrom": {"Al": [[9.109, 5.358, 9.709], [4.613, 3.789, 7.993], [4.956, 2.825, 5.186], [1.949, 3.005, 2.174]], "O": [[2.754, 9.99, 5.78], [1.987, 7.33, 4.168], [7.31, 6.256, 6.338], [2.558, 5.687, 9.9], [4.426, 1.222, 5.694], [8.143, 6.797, 9.251], [0.379, 9.18, 4.816], [2.402, 8.731, 1.763], [5.926, 2.481, 3.813], [8.684, 9.231, 6.751], [9.971, 0.849, 4.607], [3.893, 5.912, 2.171], [4.863, 0.294, 8.237], [7.803, 1.2, 8.577], [6.372, 3.731, 1.633], [7.219, 5.367, 3.542], [6.708, 7.436, 1.607], [3.487, 3.725, 4.946], [2.995, 10.793, 3.437], [9.931, 6.951, 6.025], [1.072, 0.41, 0.031], [6.344, 1.562, 0.384], [5.198, 3.136, 9.499], [1.984, 5.893, 6.283], [5.25, 8.736, 5.479], [10.536, 0.694, 8.197], [9.875, 4.959, 4.284], [0.305, 10.131, 2.416], [8.17, 4.022, 8.909], [7.199, 9.486, 0.139], [1.046, 1.606, 2.785], [1.55, 4.38, 3.226], [4.734, 6.183, 4.97], [4.541, 7.828, 10.64], [5.763, 3.2, 6.744], [9.197, 4.954, 0.574], [5.844, 8.323, 8.476], [5.47, 10.329, 2.732], [3.364, 2.084, 1.607], [9.335, 2.967, 2.841], [9.817, 7.026, 2.873], [6.242, 5.53, 10.753], [7.855, 8.51, 4.015], [3.419, 7.932, 7.475], [1.589, 1.507, 5.874], [8.326, 10.753, 2.805], [8.413, 2.904, 6.259], [6.823, 0.198, 5.462], [2.393, 10.448, 8.427], [4.706, 5.504, 7.798], [10.507, 5.987, 8.844], [10.795, 3.329, 9.229], [0.858, 3.612, 0.896], [2.075, 8.509, 10.011], [0.996, 6.487, 1.484], [3.104, 2.92, 7.755], [9.635, 9.158, 9.407], [9.264, 1.366, 0.412], [0.075, 3.513, 6.488], [0.597, 8.504, 7.659], [3.897, 10.579, 10.814]], "Zn": [[7.752, 0.431, 10.486], [0.094, 5.357, 6.028], [5.252, 1.92, 2.062], [7.516, 3.394, 3.274], [6.393, 1.114, 7.158], [9.802, 2.947, 4.855], [8.837, 10.479, 8.162], [4.84, 1.21, 10.007], [0.963, 4.75, 9.956], [2.834, 6.107, 8.079], [0.157, 2.09, 10.632], [1.986, 3.449, 6.171], [7.378, 4.403, 6.848]], "Zr": [[2.752, 7.08, 0.548], [8.513, 10.221, 4.986], [7.037, 9.348, 2.185], [6.572, 7.599, 10.242], [5.433, 7.118, 6.632], [10.481, 5.025, 2.219], [3.071, 5.595, 4.14], [1.802, 8.177, 6.107], [9.894, 1.049, 2.283], [4.715, 10.359, 4.625], [0.676, 8.179, 2.848], [0.686, 9.891, 9.344], [5.9, 5.669, 1.991], [9.63, 2.495, 7.883], [8.534, 6.592, 4.512], [6.837, 3.537, 10.519], [2.515, 10.811, 1.435], [3.975, 9.206, 9.134], [1.22, 0.183, 4.459], [9.577, 7.647, 7.92], [3.034, 0.932, 7.155]]}}, "structure_relaxed_by_dft": {"cubic_cell_side_angstrom": 10.835, "positions_angstrom": {"Al": [[9.102, 5.354, 9.703], [4.616, 3.803, 8.016], [4.961, 2.832, 5.204], [1.975, 2.999, 2.159]], "O": [[2.719, 10.007, 5.799], [1.978, 7.333, 4.173], [7.339, 6.274, 6.355], [2.571, 5.682, 9.894], [4.422, 1.233, 5.722], [8.126, 6.775, 9.237], [0.353, 9.19, 4.808], [2.411, 8.722, 1.772], [5.939, 2.474, 3.842], [8.679, 9.213, 6.724], [9.972, 0.872, 4.607], [3.879, 5.899, 2.17], [4.828, 0.298, 8.234], [7.795, 1.195, 8.564], [6.401, 3.709, 1.655], [7.242, 5.368, 3.546], [6.637, 7.446, 1.62], [3.496, 3.732, 4.946], [2.989, 10.777, 3.44], [9.97, 6.976, 6.001], [1.044, 0.405, 0.034], [6.342, 1.544, 0.391], [5.204, 3.144, 9.515], [1.99, 5.873, 6.269], [5.209, 8.713, 5.429], [10.528, 0.671, 8.157], [9.887, 4.962, 4.28], [0.306, 10.134, 2.414], [8.184, 4.0, 8.92], [7.206, 9.468, 0.149], [1.065, 1.604, 2.769], [1.567, 4.374, 3.21], [4.766, 6.153, 4.941], [4.528, 7.819, 10.61], [5.761, 3.208, 6.764], [9.22, 4.947, 0.567], [5.836, 8.326, 8.464], [5.495, 10.429, 2.745], [3.388, 2.06, 1.615], [9.352, 2.966, 2.83], [9.809, 7.024, 2.857], [6.27, 5.512, 10.777], [7.854, 8.509, 4.006], [3.402, 7.935, 7.451], [1.614, 1.554, 5.84], [8.346, 10.737, 2.792], [8.413, 2.9, 6.253], [6.821, 0.178, 5.47], [2.362, 10.451, 8.438], [4.709, 5.517, 7.792], [10.496, 5.972, 8.817], [0.011, 3.298, 9.185], [0.872, 3.61, 0.887], [2.052, 8.498, 10.013], [0.995, 6.489, 1.477], [3.104, 2.936, 7.773], [9.589, 9.138, 9.398], [9.242, 1.402, 0.4], [0.074, 3.516, 6.492], [0.576, 8.483, 7.673], [3.88, 10.567, 10.809]], "Zn": [[7.745, 0.416, 10.463], [0.085, 5.355, 6.042], [5.293, 1.825, 2.1], [7.532, 3.381, 3.297], [6.368, 1.101, 7.166], [9.821, 2.948, 4.848], [8.812, 10.462, 8.139], [4.798, 1.238, 10.027], [0.98, 4.737, 9.925], [2.828, 6.122, 8.074], [0.159, 2.102, 10.62], [1.99, 3.493, 6.185], [7.376, 4.401, 6.845]], "Zr": [[2.756, 7.072, 0.554], [8.525, 10.224, 4.971], [7.019, 9.351, 2.187], [6.558, 7.587, 10.241], [5.431, 7.119, 6.618], [10.489, 5.015, 2.213], [3.067, 5.596, 4.14], [1.759, 8.184, 6.096], [9.897, 1.052, 2.259], [4.694, 10.376, 4.632], [0.668, 8.178, 2.842], [0.658, 9.869, 9.346], [5.893, 5.644, 2.015], [9.628, 2.484, 7.875], [8.544, 6.599, 4.507], [6.861, 3.507, 10.542], [2.499, 10.803, 1.436], [3.959, 9.209, 9.118], [1.216, 0.203, 4.462], [9.537, 7.631, 7.9], [2.998, 0.952, 7.172]]}}, "run_times": ["melt and quench on the learned potential PET-MAD-S 1.6 (with VASP's single points, to correct its pressure), 6 runs (99 to 104 atoms): 7,031 to 8,673 s each on 4 vCPUs (AMD EPYC).", "r²SCAN+rVV10 relaxation in VASP, 6 runs (99 to 104 atoms): 533 to 2,973 s each on 16 vCPUs (AMD EPYC, Intel Xeon).", "r²SCAN response to a field in VASP, 4 runs (99 to 104 atoms): 1,298 to 2,449 s each on 16 vCPUs (AMD EPYC, Intel Xeon).", "r²SCAN+rVV10 force constants in VASP, 4 runs (99 to 104 atoms): 740 to 1,743 s each on 16 vCPUs (AMD EPYC).", "r²SCAN+rVV10 elastic constants in VASP, 6 runs (99 to 104 atoms): 1,644 to 9,402 s each on 16 vCPUs (AMD EPYC, Intel Xeon).", "HSE06 levels in VASP, 4 runs (99 to 104 atoms): 237 to 321 s each on 16 vCPUs (AMD EPYC).", "r²SCAN optical spectrum in VASP, 4 runs (99 to 104 atoms): 753 to 993 s each on 16 vCPUs (AMD EPYC, Intel Xeon)."]}